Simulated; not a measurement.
{"formula": "Mg30MnCrO32", "space_group": "P4/mmm", "property": "effective masses", "method": {"name": "r²SCAN+U without spin–orbit coupling or phonons, as the bare bands' conductivity masses, averaged over each edge's carriers at 300 K", "program": "The DFT code and BoltzTraP2 26.3.1"}, "notes": ["A carrier's mass is the harmonic mean over directions.", "The distance to the next band is the least at one k-point, among the states within 0.1 eV of the edge.", "A density-of-states mass is that of one band with both spins which would hold as many carriers.", "The moments are held in their order, which a real crystal may have lost at 300 K. Another order, even of nearly the same energy, can halve or double a heavy mass.", "Values are capped at 50 mₑ. A heavier mass is only rough, and the interpolation's noise can make it far too light.", "The calculated cell is nearly 32 copies of a smaller one. That folds the bands, so the next band can be the same one, brought from another wavevector.", "These masses can depend strongly on the U, and with the same U two codes differed by a quarter in one of our tests. Real carriers in such a crystal may hop as small polarons, which are left out.", "The remaining notes are on the crystal's structure and ground state.", "In our tests on oxides, the gap in r²SCAN with a U missed measured ones by 0.5 eV on average, and was about as often too wide as too narrow.", "r²SCAN+U can choose the wrong magnetic order, or give one to a crystal that really has none."], "caution": "Some of these results are doubtful; see the notes after them.", "values": {"electron_mass_mₑ": 31, "electron_masses_by_direction_mₑ": {"in the ab plane": 22, "along c": "over 50"}, "electron_density_of_states_mass_mₑ": 9.8, "effective_density_of_conduction_states_at_300_K_per_cm3": 7.7e+20, "distance_to_the_next_conduction_band_of_its_spin_eV": 0.01, "distance_to_the_conduction_bottom_of_the_other_spin_eV": 0.16, "hole_mass_mₑ": 35, "hole_masses_by_direction_mₑ": {"in the ab plane": "over 50", "along c": 13}, "hole_density_of_states_mass_mₑ": 7.8, "effective_density_of_valence_states_at_300_K_per_cm3": 5.5e+20, "distance_to_the_next_valence_band_of_its_spin_eV": 1.73, "distance_to_the_valence_top_of_the_other_spin_eV": "over 3"}, "structure": {"cell": {"a": 8.416, "c": 8.495}, "sites": [["Mg", "1a", 0, 0, 0], ["Mg", "1c", 0.5, 0.5, 0], ["Mg", "2e", 0, 0.5, 0.5], ["Mg", "2f", 0, 0.5, 0], ["Mg", "4j", 0.25, 0.25, 0], ["Mg", "4k", 0.2505, 0.2505, 0.5], ["Mg", "8s", 0.2512, 0, 0.2488], ["Mg", "8t", 0.2509, 0.5, 0.2478], ["Mn", "1b", 0, 0, 0.5], ["Cr", "1d", 0.5, 0.5, 0.5], ["O", "2g", 0, 0, 0.2436], ["O", "2h", 0.5, 0.5, 0.2343], ["O", "4i", 0, 0.5, 0.25], ["O", "4l", 0.2504, 0, 0], ["O", "4m", 0.2567, 0, 0.5], ["O", "4n", 0.2473, 0.5, 0], ["O", "4o", 0.2507, 0.5, 0.5], ["O", "8r", 0.2499, 0.2499, 0.2506]], "relaxed_in": "r²SCAN+U (U = 1.7 eV on Mn and 1 eV on Cr)", "starting_structure": "a calculated one from the Materials Project"}, "ground_state": {"method": "r²SCAN+U", "program": "dft", "energy_above_hull_meV_per_atom": 24, "magnetic_order": "ferromagnetic", "kind_of_order_is_decided_in_this_method": false}, "notes_on_the_results": {"notes": ["Electrons: 21.5 mₑ in the ab plane and 190 along c, with a harmonic mean of 30.6. Their density-of-states mass, that of one band with both spins which would hold as many carriers as all their valleys do, is 9.83 mₑ. At the edge's own wavevector, the next band of its spin lies 1.15 eV higher. Among the states within 0.1 eV of the edge, that vertical distance falls to about 0.01 eV. The other spin's edge lies about 0.16 eV higher.", "Holes: 230 mₑ in the ab plane and 12.9 along c, with a harmonic mean of 34.7. Their density-of-states mass, that of one band with both spins which would hold as many carriers as all their valleys do, is 7.85 mₑ. At the edge's own wavevector, the next band of its spin lies 1.80 eV lower. Among the states within 0.1 eV of the edge, that vertical distance falls to about 1.73 eV. The other spin's edge lies about 3.86 eV lower.", "The gap of these bands, 1.58 eV, is well under HSE06's, 2.72, but HSE06 can overstate the gaps of such compounds, so either may be the nearer.", "The remaining notes are on the crystal's structure and ground state.", "The lowest calculated mixture of competing phases rests on the fitted energy of Mn, with which that metal's compounds are usually off by 0.1 eV for each of its atoms, and seldom by over 0.3. Alloys and other metal-rich compounds of Mn are left out in r²SCAN+U, and one of them might lower the mixture.", "The magnetic order is undecided, since the lowest states are too close to rank with confidence."], "on_the_method": {"known_error": "We have no test on magnets or on bands as narrow as its electrons' and holes', whose masses depend strongly on the functional and the U, and whose real carriers often hop as small polarons."}}, "run_times": {"this_property": ["r²SCAN+U single point with band energies, 7 runs (64 atoms, 150 k-points, spin-polarised): from 88 s (bands at 95 k-points) to 3.5 min (bands at 160 k-points) on 16 vCPUs, summing to 16 min.", "BoltzTraP2, band interpolation and Boltzmann transport (64 atoms, 4 bands, 116 irreducible k-points): 3 s on 4 vCPUs (AMD EPYC).", "Together these used 4.4 vCPU-hours."]}}